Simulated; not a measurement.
{"formula": "Nb3AlN", "space_group": "Cmcm", "property": "electric field gradients and quadrupole couplings", "method": {"name": "r²SCAN", "program": "dft", "known_error": "In our tests on 74 crystals, 83 quadrupole couplings of various elements lay typically 10% from the measured ones, and within 25% four times in five, though small ones can be far off."}, "notes": ["The gradients are for atoms at rest. Vzz is the tensor's principal value of largest size. A coupling is the size of eQVzz/h, for the isotope's tabulated quadrupole moment Q (Stone, IAEA, INDC(NDS)-0833, 2021). A site's number counts its element's sites in the structure's order."], "caution": "Some of these results are doubtful; see the notes after them.", "structure": {"cell": {"a": 3.252, "b": 10.704, "c": 8.433}, "sites": [["Nb", "4c", 0, 0.0429, 0.25], ["Nb", "8f", 0, 0.3676, 0.0477], ["Al", "4c", 0, 0.7439, 0.25], ["N", "4a", 0, 0, 0]], "relaxed_in": "r²SCAN", "starting_structure": "a calculated one from the Open Quantum Materials Database"}, "values": {"sites": {"Nb1": {"Vzz_1e21_V_per_m2": 9.31, "asymmetry": 0.12, "isotope": "93Nb", "quadrupole_coupling_size_MHz": 72.1, "highest_NQR_line_MHz": 12.0}, "Nb2": {"Vzz_1e21_V_per_m2": 3.16, "asymmetry": 0.92, "isotope": "93Nb", "quadrupole_coupling_size_MHz": 24.4, "highest_NQR_line_MHz": 3.78}, "Al": {"Vzz_1e21_V_per_m2": -1.64, "asymmetry": 0.86, "Vzz_axis": "along c", "isotope": "27Al", "quadrupole_coupling_size_MHz": 5.8, "highest_NQR_line_MHz": 1.57}, "N": {"Vzz_1e21_V_per_m2": -1.34, "asymmetry": 0.81, "isotope": "14N", "quadrupole_coupling_size_MHz": 0.664, "highest_NQR_line_MHz": 0.632}}}, "ground_state": {"method": "r²SCAN", "program": "dft", "energy_above_hull_meV_per_atom": 49, "magnetic_order": "none"}, "notes_on_the_results": {"notes": ["By Löwdin's projections, Al's p orbital along the axis of Vzz holds 0.89 electrons, and the two across it 0.78 each on average. These counts move charge from anions to cations, so they compare only between sites with like neighbours, and to about 0.03 electron. In our tests an imbalance of under 0.2 electron followed the gradient poorly.", "At Nb1, Nb2 and N, a coarser mesh of k-points may change the gradient by up to a quarter, or by 0.04 × 10²¹ V/m² where it is small.", "Where the asymmetry is near 1, Vzz's sign and axis say little."]}, "run_times": {"this_property": ["r²SCAN single point with electric field gradients, 2 runs (10 atoms): 9 s (1,280 k-points) and 16 s (2,880 k-points) on 16 vCPUs (AMD EPYC).", "r²SCAN single point (10 atoms, 600 k-points): 23 s on 4 vCPUs (AMD EPYC).", "Together these used 8.2 vCPU-minutes."]}}